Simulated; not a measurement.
{"series": "Scattering at the faces of NiAl (CsCl type), with a thin quenched layer of SiO2", "what_changes": "the face", "about": "These values are gathered from the members' own records, and the series may have further members that aren't given here. A pair of members is compared in the methods that have both. The methods disagree on it if two put it in opposite orders, each by more than any stated margin, and it's otherwise too close to tell if one is within that margin. Signs are counted likewise. A percentage is null where the mean size is within the margin. Agreement between methods doesn't show that they're right.", "quantities": [{"quantity": "drift_lost", "methods_and_checks": ["Plane-wave PAW DFT in the DFT code gave the probabilities with which the face reflects each Bloch state at the Fermi level of a half-infinite crystal into each other one. Boltzmann's equation then gave what that costs a current along the face, with the crystal's own band velocities and one mean free path for all states. Nothing is fitted. Structures were relaxed in r²SCAN (with rVV10 under a sheet), in cells about 1 nm wide, but for steps and ordered layers. A learned potential first relaxed any defects and roughness, and annealed or melted any cover that was laid at random, which may have ordered. All methods share those structures. Faces and their endings were chosen by their geometry, and not by their energies. drift_lost is 0 for a face that keeps every electron's velocity along it, and 1 for a diffuse one, and it passes 1 where electrons are turned back. One minus it is the specularity that gives a thick film the same resistivity under Fuchs' boundary condition on this crystal's own Fermi surface. That isn't the one that the free-electron formula would fit, nor the share that keeps its wavevector. The added resistivity times the thickness is for one such face on a film that is much thicker than the mean free path, and doesn't depend on that path. Both are means over the current's directions in the face, unless one is named. A point defect's cross-section is the rise in drift_lost over the flat bare face's, times the area for each defect. The atoms are frozen. Left out are roughness on scales beyond the cell, any conduction by surface states or by a covering layer itself, collisions while an electron lingers at the face, and a thin film's own quantised bands. This method missed its lab check. The main method differed from 14 measured rises in resistivity of thin single-crystal films, of 6 elemental metals, by a factor of 1.8 on average (all too low), with a guessed roughness or cover and the other face diffuse. In the one magnet it was over fourfold too low. It differed from 12 measured effects of covering or roughening a face by a factor of 2.0 on average, and on differences between one metal's covers did hardly better than predicting none. Nearly all of those measurements are from one laboratory. No compound has a firm check. Earlier calculations of scattering at faces missed too. For adsorbates in eight small cells, a cutoff of 570 eV, a thicker slab and a denser self-consistent mesh each moved drift_lost by at most 1.5%, four times the summed k-points by at most 3% (but one bare face's by 7%), and a deeper and finer relaxation by at most 6%. Cells 1.5 times as wide moved it by at most 3% for four rough faces and by +13% for an oxidised one, and raised four lone adsorbates' cross-sections by 0 to 23%. A smearing of 0.2 eV can itself change a face's reflections. Quantum wave packets, in tight-binding models fitted to DFT, were run on wide unrelaxed films 4 to 10 nm thick, with a lifetime of 15 fs. Their rise over the bulk's resistivity was the following multiple of this model's for the same finite film: 1.07 to 1.4 for rough Cu(111) and Cu(100), 1.4 to 1.6 for rough Rh(111), 1.6 to 2.4 for rough Mo(100), 0.8 to 0.9 for flat Cu(111), 1.2 to 1.3 for flat Rh(111), and 1.6 to 1.9 for flat Mo(100). On flat Cu(100) they gave a rise of 2 to 4%, where this model gives under 0.5%."], "members": [{"member": "NiAl(100), ending in Al"}, {"member": "NiAl(110)", "r²SCAN": 0.606, "PBEsol": 0.59, "LAK": 0.615}, {"member": "NiAl(111), ending in Al", "note": "Its two samples' drift_lost differs by 0.08.", "r²SCAN": 0.852, "PBEsol": 0.84, "LAK": 0.852}]}, {"quantity": "one face's added resistivity times the film's thickness, in µΩ cm nm", "methods_and_checks": ["Plane-wave PAW DFT in the DFT code gave the probabilities with which the face reflects each Bloch state at the Fermi level of a half-infinite crystal into each other one. Boltzmann's equation then gave what that costs a current along the face, with the crystal's own band velocities and one mean free path for all states. Nothing is fitted. Structures were relaxed in r²SCAN (with rVV10 under a sheet), in cells about 1 nm wide, but for steps and ordered layers. A learned potential first relaxed any defects and roughness, and annealed or melted any cover that was laid at random, which may have ordered. All methods share those structures. Faces and their endings were chosen by their geometry, and not by their energies. drift_lost is 0 for a face that keeps every electron's velocity along it, and 1 for a diffuse one, and it passes 1 where electrons are turned back. One minus it is the specularity that gives a thick film the same resistivity under Fuchs' boundary condition on this crystal's own Fermi surface. That isn't the one that the free-electron formula would fit, nor the share that keeps its wavevector. The added resistivity times the thickness is for one such face on a film that is much thicker than the mean free path, and doesn't depend on that path. Both are means over the current's directions in the face, unless one is named. A point defect's cross-section is the rise in drift_lost over the flat bare face's, times the area for each defect. The atoms are frozen. Left out are roughness on scales beyond the cell, any conduction by surface states or by a covering layer itself, collisions while an electron lingers at the face, and a thin film's own quantised bands. This method missed its lab check. The main method differed from 14 measured rises in resistivity of thin single-crystal films, of 6 elemental metals, by a factor of 1.8 on average (all too low), with a guessed roughness or cover and the other face diffuse. In the one magnet it was over fourfold too low. It differed from 12 measured effects of covering or roughening a face by a factor of 2.0 on average, and on differences between one metal's covers did hardly better than predicting none. Nearly all of those measurements are from one laboratory. No compound has a firm check. Earlier calculations of scattering at faces missed too. For adsorbates in eight small cells, a cutoff of 570 eV, a thicker slab and a denser self-consistent mesh each moved drift_lost by at most 1.5%, four times the summed k-points by at most 3% (but one bare face's by 7%), and a deeper and finer relaxation by at most 6%. Cells 1.5 times as wide moved it by at most 3% for four rough faces and by +13% for an oxidised one, and raised four lone adsorbates' cross-sections by 0 to 23%. A smearing of 0.2 eV can itself change a face's reflections. Quantum wave packets, in tight-binding models fitted to DFT, were run on wide unrelaxed films 4 to 10 nm thick, with a lifetime of 15 fs. Their rise over the bulk's resistivity was the following multiple of this model's for the same finite film: 1.07 to 1.4 for rough Cu(111) and Cu(100), 1.4 to 1.6 for rough Rh(111), 1.6 to 2.4 for rough Mo(100), 0.8 to 0.9 for flat Cu(111), 1.2 to 1.3 for flat Rh(111), and 1.6 to 1.9 for flat Mo(100). On flat Cu(100) they gave a rise of 2 to 4%, where this model gives under 0.5%."], "members": [{"member": "NiAl(100), ending in Al"}, {"member": "NiAl(110)", "r²SCAN": 8.4, "PBEsol": 8.13, "LAK": 8.56}, {"member": "NiAl(111), ending in Al", "note": "Its two samples' drift_lost differs by 0.08.", "r²SCAN": 13.45, "PBEsol": 13.15, "LAK": 13.52}]}]}